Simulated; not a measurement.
{"title": "O in place of P, by its depth in GaP(110)", "sort": "surface segregation", "process": "epitaxy on GaP from the vapour, or its doping, pretreatment or contamination", "equation": "O (deep) + P (shallow) → O (shallow) + P (deep)", "surface": "GaP(110): unreconstructed, and the face of cleavage rather than the usual one of growth. It is clean.", "series": [{"series": "surface segregation, as the dopant changes (its sublattice: anion sites; crystal: GaP; face: (110); cover: none)", "what_changes": "the dopant", "here": "O"}, {"series": "surface segregation, as the crystal changes (dopant: O; its sublattice: anion sites; face: (110); cover: none)", "what_changes": "the crystal", "here": "GaP"}], "method": {"slab": "The slab has 9 atomic layers, and was built at the bulk's r²SCAN+rVV10 lattice constants. Its lowest layer is held, as is the underside's ending of H. The top's reconstruction and cover were chosen, and weren't tested against others. The dopant was relaxed from the lattice's sites, and from those with four neighbours in the lattice also with one bond stretched. No other form, such as an interstitial, was searched for. For this record DFT relaxed all but the 24 held atoms of the slab's 120 (Ga₅₄P₅₃H₁₂O), in a periodic cell of 11.53 by 10.87 Å at 90° (1.25 nm²) that is 30 Å high.", "dft": "Plane-wave PAW DFT in our DFT code, with a cutoff of 540 eV (around which the plane waves fade out), a 2×2 mesh of k-points shifted from Γ by 0.5 and 0.5 of a step, Gaussian smearing of 0.02 eV and a dipole correction. Structures were converged on r²SCAN+rVV10's own forces, to 0.03 eV/Å unless a doubt says otherwise, by our optimiser, in which a learned potential only chooses the next point. Each energy is then a single point with a search for lower electronic states, magnetic ones included. The values in HSE06-D3(BJ), rev-vdW-DF2 and RPBE are such single points on r²SCAN+rVV10's structures, and not those methods' own minima or saddles. RPBE has no dispersion term, so can put a state that dispersion binds, as it does a large adsorbed molecule, far too high.", "search": "Each slab was relaxed by DFT from the built lattice, with no search for rebuilt forms, so a lower form may exist.", "warnings": "The optimiser's points go through the program's interface for dynamics, which can warn of a trajectory's energy whenever the search jumps to an unrelated structure. A real change of electronic state at a given structure shows against its single point, and is then listed as a doubt."}, "known_errors": ["This sort of step missed our check against measurements. Against 6 measured segregation enthalpies on Si(001) and Ge(001), r²SCAN+rVV10 was off by 0.29 eV on average (53% of their mean size), and too low in 4. On the same structures the error was 0.30 eV (53%) in HSE06-D3(BJ), 0.26 eV (47%) in rev-vdW-DF2, 0.28 eV (51%) in RPBE. Of 9 differences over 0.3 eV between those cases, r²SCAN+rVV10 had the right sign in 8, and was off by 0.39 eV (72%) on average. The references are all one laboratory's, from growth that may not have reached equilibrium, and no compound was checked.", "On our structures, mostly of non-metals, VASP's single points repeated 133 of r²SCAN+rVV10's barriers to 0.008 eV on average (1% of their mean size), and 159 reaction energies to 0.012 eV (1%). A finer k-mesh moved such values by under 0.01 eV on average (under 1%), and by 0.17 eV at most.", "Segregation energies can depend more on the k-mesh than that average, where the dopant gives a carrier. A dopant can also give its carrier to the surface's own states, and its energy then needn't have levelled off by the deep reference's layer.", "Energies are electronic ones, extrapolated to no smearing, with no zero-point, thermal or entropy terms and no spin–orbit coupling. They hold for this slab and coverage, and the slab's size wasn't varied for this case."], "doubts": ["Some of these results are doubtful; see the notes after them."], "values": [{"quantity": "segregation energy to the top atomic layer", "definition": "The neutral slab's energy with the O atom there, less that with it in the sixth atomic layer, so it's negative where the shallower site is favoured. There is one O atom to 125 Å² of the face, so neither state is the dilute bulk's.", "eV": {"r²SCAN+rVV10": -1.2, "HSE06-D3(BJ)": -1.35, "rev-vdW-DF2": -0.96, "RPBE": -0.97}, "agreement": "The slab's 3 methods with dispersion agree on the sign, and span 0.39 eV, or 33% of r²SCAN+rVV10's value. RPBE, without dispersion, has the same sign as r²SCAN+rVV10."}, {"quantity": "segregation energy to the second atomic layer", "definition": "As for the value before, at this site.", "eV": {"r²SCAN+rVV10": -0.35, "HSE06-D3(BJ)": -0.39, "rev-vdW-DF2": -0.31, "RPBE": -0.32}, "agreement": "The slab's 3 methods with dispersion agree on the sign, and span 0.08 eV, or 23% of r²SCAN+rVV10's value. RPBE, without dispersion, has the same sign as r²SCAN+rVV10."}, {"quantity": "segregation energy to the third atomic layer", "definition": "As for the value before, at this site.", "eV": {"r²SCAN+rVV10": -0.02, "HSE06-D3(BJ)": 0.0, "rev-vdW-DF2": 0.06, "RPBE": -0.07}, "agreement": "The slab's 3 methods with dispersion lie on both sides of zero, and span 0.08 eV."}, {"quantity": "segregation energy to the fourth atomic layer", "definition": "As for the value before, at this site.", "eV": {"r²SCAN+rVV10": -0.13, "HSE06-D3(BJ)": -0.1, "rev-vdW-DF2": -0.04, "RPBE": -0.13}, "agreement": "The slab's 3 methods with dispersion agree on the sign, and span 0.09 eV, or 69% of r²SCAN+rVV10's value. RPBE, without dispersion, has the same sign as r²SCAN+rVV10."}], "states": {"about": "All of these are r²SCAN+rVV10's, unless a key names another method. An atom's number is its place in the cell, and a bonded neighbour is any atom within about 1.3 times the sum of the covalent radii, which at a saddle can be a mere contact. Atoms' moments are Hirshfeld's. A slab's gap and edges are those of the whole thin slab at its k-points, surface states and underside included, so they aren't the material's own. Those points omit Γ, so they can overstate even the slab's gap, and serve only to compare states. The dipole is the whole cell's, and is positive where its positive end is on top.", "each": [{"state": "O in the top atomic layer", "formula": "Ga₅₄P₅₃H₁₂O", "forms_relaxed_by_dft": 1, "bonded_neighbours_Å": {"O2": "Ga4 1.89, Ga14 1.92, Ga5 2.13"}, "bader_charges_e": {"O2": -1.28}, "moments_muB": {"cell": 1.0, "Ga5": 0.49, "P3": 0.13}, "gap_eV": {"r²SCAN+rVV10": 0.98, "HSE06-D3(BJ)": 1.3}, "band_edges_from_the_vacuum_eV": {"r²SCAN+rVV10": {"highest_filled": -4.94, "lowest_empty": -3.96}, "HSE06-D3(BJ)": {"highest_filled": -5.02, "lowest_empty": -3.73}}, "dipole_e_Å": -0.23, "positions_Å": "O2 3.71 1.36 22.04; Ga4 2.00 2.16 22.09; Ga5 5.51 2.37 22.57; Ga14 3.83 -0.01 20.70"}, {"state": "O in the second atomic layer", "formula": "Ga₅₄P₅₃H₁₂O", "forms_relaxed_by_dft": 2, "bonded_neighbours_Å": {"O17": "Ga5 1.97, Ga29 2.07, Ga20 2.23, Ga21 2.25"}, "bader_charges_e": {"O17": -1.29}, "moments_muB": {"cell": 1.0, "Ga21": 0.11}, "gap_eV": {"r²SCAN+rVV10": 0.23, "HSE06-D3(BJ)": 0.44}, "band_edges_from_the_vacuum_eV": {"r²SCAN+rVV10": {"highest_filled": -4.49, "lowest_empty": -4.26}, "HSE06-D3(BJ)": {"highest_filled": -4.45, "lowest_empty": -4.01}}, "dipole_e_Å": -0.31, "positions_Å": "Ga5 5.76 2.49 21.91; O17 5.76 3.92 20.54; Ga20 4.00 5.27 20.73; Ga21 7.54 5.28 20.73; Ga29 5.76 2.72 18.86"}, {"state": "O in the third atomic layer", "formula": "Ga₅₄P₅₃H₁₂O", "forms_relaxed_by_dft": 2, "bonded_neighbours_Å": {"O26": "Ga38 1.97, Ga29 1.99, Ga28 1.99"}, "bader_charges_e": {"O26": -1.3}, "moments_muB": {"cell": 1.0, "Ga14": 0.3, "P2": 0.13}, "gap_eV": {"r²SCAN+rVV10": 0.5, "HSE06-D3(BJ)": 0.79}, "band_edges_from_the_vacuum_eV": {"r²SCAN+rVV10": {"highest_filled": -4.58, "lowest_empty": -4.08}, "HSE06-D3(BJ)": {"highest_filled": -4.62, "lowest_empty": -3.83}}, "dipole_e_Å": -0.29, "positions_Å": "O26 3.84 1.55 18.34; Ga28 2.12 2.49 18.68; Ga29 5.57 2.49 18.68; Ga38 3.84 0.11 16.98"}, {"state": "O in the fourth atomic layer", "formula": "Ga₅₄P₅₃H₁₂O", "forms_relaxed_by_dft": 2, "bonded_neighbours_Å": {"O41": "Ga53 1.99, Ga45 2.01, Ga44 2.01"}, "bader_charges_e": {"O41": -1.29}, "moments_muB": {"cell": 1.0, "Ga29": 0.29}, "gap_eV": {"r²SCAN+rVV10": 0.48, "HSE06-D3(BJ)": 0.74}, "band_edges_from_the_vacuum_eV": {"r²SCAN+rVV10": {"highest_filled": -4.81, "lowest_empty": -4.32}, "HSE06-D3(BJ)": {"highest_filled": -4.81, "lowest_empty": -4.07}}, "dipole_e_Å": -0.34, "positions_Å": "O41 5.77 4.25 16.48; Ga44 4.05 5.24 16.79; Ga45 7.49 5.24 16.79; Ga53 5.77 2.83 15.09"}, {"state": "O in the sixth atomic layer", "formula": "Ga₅₄P₅₃H₁₂O", "forms_relaxed_by_dft": 2, "bonded_neighbours_Å": {"O65": "Ga77 2.09, Ga53 2.11, Ga68 2.16, Ga69 2.16"}, "bader_charges_e": {"O65": -1.28}, "moments_muB": {"cell": 1.0, "Ga69": 0.11, "Ga68": 0.11}, "gap_eV": {"r²SCAN+rVV10": 0.24, "HSE06-D3(BJ)": 0.5}, "band_edges_from_the_vacuum_eV": {"r²SCAN+rVV10": {"highest_filled": -4.45, "lowest_empty": -4.21}, "HSE06-D3(BJ)": {"highest_filled": -4.44, "lowest_empty": -3.93}}, "dipole_e_Å": -0.28, "positions_Å": "Ga53 5.77 2.77 14.72; O65 5.77 3.97 12.99; Ga68 4.01 5.22 13.00; Ga69 7.53 5.22 13.00; Ga77 5.77 2.77 11.28"}]}, "notes_on_the_results": {"doubts": ["The slab is bonded otherwise in the state “O in the third atomic layer” than in “O in the sixth atomic layer” (Ga14–O26 parted), so the energy between them includes that rebuilding.", "The slab is bonded otherwise in the state “O in the fourth atomic layer” than in “O in the sixth atomic layer” (Ga29–O41 parted), so the energy between them includes that rebuilding."]}, "run_times": ["r²SCAN+rVV10 relaxation in our DFT code, with the learned potential PET-MAD choosing the steps, 9 runs (120 atoms): 430 to 1,976 s each on 16 vCPUs (AMD EPYC, Intel Xeon).", "r²SCAN+rVV10 single point in our DFT code, with a search for lower electronic states, 9 runs (120 atoms): 215 to 737 s each on 16 vCPUs (AMD EPYC, AMD EPYC 9755, Intel Xeon, Intel Xeon 6975P-C).", "rev-vdW-DF2 single point in our DFT code, with a search for lower electronic states, 5 runs (120 atoms): 210 to 552 s each on 16 vCPUs (AMD EPYC, Intel Xeon).", "RPBE single point in our DFT code, with a search for lower electronic states, 5 runs (120 atoms): 178 to 816 s each on 16 vCPUs (AMD EPYC, AMD EPYC 9755, Intel Xeon).", "HSE06-D3(BJ) single point in our DFT code, with a search for lower electronic states, 4 runs (120 atoms): 27 to 31 s each on one H100.", "HSE06-D3(BJ) single point in our DFT code, with a search for lower electronic states (120 atoms): 728 s on 32 vCPUs (AMD EPYC)."]}